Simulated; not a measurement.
{"series": "Defects on B's site in BAs, at a charge of +1, as scatterers of heat", "what_changes": "the guest", "about": "These values are gathered from the members' own records, and the series may have further members that aren't given here. A pair of members is compared in the methods that have both. The methods disagree on it if two put it in opposite orders, each by more than any stated margin, and it's otherwise too close to tell if one is within that margin. Signs are counted likewise. A percentage is null where the mean size is within the margin. Agreement between methods doesn't show that they're right.", "quantities": [{"quantity": "the thermal resistivity that 1e20 defects per cm³ add at 300 K, in m K/kW", "methods_and_checks": ["Each value is from VASP's force constants in that method, our T-matrix for one defect, and phono3py's Boltzmann equation, with our own sum over the three lowest branches. HSE06 and PBEsol take part of their force constants from r²SCAN, so the three aren't independent. Scattering by free carriers is left out, and for dopants that give them the measured added resistivity is typically four times r²SCAN's. For other impurities r²SCAN's is typically off by a factor of 1.6, either way. Both missed our pass mark of 1.5. Defects nearly always lower the conductivity, so the tally of signs says little here."], "members": [{"member": "C", "r²SCAN": 0.786, "HSE06": 0.717, "PBEsol": 0.705}, {"member": "Si", "r²SCAN": 2.73, "HSE06": 2.71, "PBEsol": 2.87}, {"member": "P", "note": "It's rough in every method, for a reason that its own record gives.", "r²SCAN": 8.38, "HSE06": 8.15, "PBEsol": 7.55}, {"member": "Cr", "r²SCAN": 7.67, "HSE06": 7.92, "PBEsol": 7.69}, {"member": "Fe", "r²SCAN": 5.57, "HSE06": 5.52, "PBEsol": 5.58}, {"member": "Ni", "note": "It's rough in r²SCAN, for a reason that its own record gives.", "r²SCAN": 11.4}, {"member": "Ge", "r²SCAN": 4.7, "HSE06": 4.52, "PBEsol": 4.57}, {"member": "Zr", "note": "In r²SCAN the guest has moved 1.0 Å off the site of the B that it replaces, so it isn't a plain substitution.", "r²SCAN": 10.1, "HSE06": 9.75, "PBEsol": 10.1}, {"member": "Mo", "r²SCAN": 8.52, "HSE06": 8.39, "PBEsol": 8.65}, {"member": "Ru", "r²SCAN": 6.29, "HSE06": 6.05, "PBEsol": 6.15}, {"member": "Sn", "r²SCAN": 6.93, "HSE06": 6.64, "PBEsol": 6.56}, {"member": "Sb", "note": "It's rough in HSE06, for a reason that its own record gives.", "r²SCAN": 9.2, "HSE06": 8.7, "PBEsol": 8.64}, {"member": "Hf", "note": "In r²SCAN the guest has moved 1.0 Å off the site of the B that it replaces, so it isn't a plain substitution.", "r²SCAN": 12.4, "HSE06": 11.9, "PBEsol": 12.3}, {"member": "W", "r²SCAN": 10.1, "HSE06": 9.94, "PBEsol": 10.2}], "agreement": {"all methods": {"on_each_member's_sign": {"agree": 13, "disagree": 0}, "on_each_pair's_order": {"agree": 75, "disagree": 2, "too_close_to_tell": 1}}, "HSE06 against r²SCAN": {"on_each_member's_sign": {"agree": 13, "disagree": 0}, "on_each_pair's_order": {"agree": 77, "disagree": 0, "too_close_to_tell": 1}, "mean_difference": -0.19, "mean_absolute_difference_as_percent_of_the_mean_size": 3.2, "mean_absolute_difference_in_changes_between_members_as_percent_of_their_mean_size": 6.2}, "PBEsol against r²SCAN": {"on_each_member's_sign": {"agree": 13, "disagree": 0}, "on_each_pair's_order": {"agree": 75, "disagree": 2, "too_close_to_tell": 1}, "mean_difference": -0.139, "mean_absolute_difference_as_percent_of_the_mean_size": 2.8, "mean_absolute_difference_in_changes_between_members_as_percent_of_their_mean_size": 8.3}}}, {"quantity": "the fall in the conductivity, as a mean over directions, at 300 K with 1e20 defects per cm³, in per cent", "methods_and_checks": ["Each value is from VASP's force constants in that method, our T-matrix for one defect, and phono3py's Boltzmann equation, with our own sum over the three lowest branches. HSE06 and PBEsol take part of their force constants from r²SCAN, so the three aren't independent. Scattering by free carriers is left out, and for dopants that give them the measured added resistivity is typically four times r²SCAN's. For other impurities r²SCAN's is typically off by a factor of 1.6, either way. Both missed our pass mark of 1.5. Defects nearly always lower the conductivity, so the tally of signs says little here."], "members": [{"member": "C", "r²SCAN": 53.2, "HSE06": 53.7, "PBEsol": 46.8}, {"member": "Si", "r²SCAN": 79.8, "HSE06": 81.4, "PBEsol": 78.2}, {"member": "P", "note": "It's rough in every method, for a reason that its own record gives.", "r²SCAN": 92.4, "HSE06": 92.9, "PBEsol": 90.4}, {"member": "Cr", "r²SCAN": 91.7, "HSE06": 92.8, "PBEsol": 90.6}, {"member": "Fe", "r²SCAN": 89.0, "HSE06": 89.9, "PBEsol": 87.4}, {"member": "Ni", "note": "It's rough in r²SCAN, for a reason that its own record gives.", "r²SCAN": 94.3}, {"member": "Ge", "r²SCAN": 87.2, "HSE06": 88.0, "PBEsol": 85.1}, {"member": "Zr", "note": "In r²SCAN the guest has moved 1.0 Å off the site of the B that it replaces, so it isn't a plain substitution.", "r²SCAN": 93.6, "HSE06": 94.0, "PBEsol": 92.7}, {"member": "Mo", "r²SCAN": 92.5, "HSE06": 93.1, "PBEsol": 91.5}, {"member": "Ru", "r²SCAN": 90.1, "HSE06": 90.7, "PBEsol": 88.5}, {"member": "Sn", "r²SCAN": 90.9, "HSE06": 91.5, "PBEsol": 89.1}, {"member": "Sb", "note": "It's rough in HSE06, for a reason that its own record gives.", "r²SCAN": 93.0, "HSE06": 93.4, "PBEsol": 91.5}, {"member": "Hf", "note": "In r²SCAN the guest has moved 1.0 Å off the site of the B that it replaces, so it isn't a plain substitution.", "r²SCAN": 94.7, "HSE06": 95.1, "PBEsol": 93.9}, {"member": "W", "r²SCAN": 93.6, "HSE06": 94.1, "PBEsol": 92.7}], "agreement": {"margin": 1.0, "all methods": {"on_each_member's_sign": {"agree": 13, "disagree": 0}, "on_each_pair's_order": {"agree": 63, "disagree": 0, "too_close_to_tell": 15}}, "HSE06 against r²SCAN": {"on_each_member's_sign": {"agree": 13, "disagree": 0}, "on_each_pair's_order": {"agree": 63, "disagree": 0, "too_close_to_tell": 15}, "mean_difference": 0.685, "mean_absolute_difference_as_percent_of_the_mean_size": 0.8, "mean_absolute_difference_in_changes_between_members_as_percent_of_their_mean_size": 3.8}, "PBEsol against r²SCAN": {"on_each_member's_sign": {"agree": 13, "disagree": 0}, "on_each_pair's_order": {"agree": 67, "disagree": 0, "too_close_to_tell": 11}, "mean_difference": -1.79, "mean_absolute_difference_as_percent_of_the_mean_size": 2.0, "mean_absolute_difference_in_changes_between_members_as_percent_of_their_mean_size": 13.1}}}, {"quantity": "the guest's mean stiffness against being moved alone, as a change in per cent from that of the atom that it replaces", "methods_and_checks": ["Each value is from VASP's force constants in that method, our T-matrix for one defect, and phono3py's Boltzmann equation, with our own sum over the three lowest branches. HSE06 and PBEsol take part of their force constants from r²SCAN, so the three aren't independent. Scattering by free carriers is left out, and for dopants that give them the measured added resistivity is typically four times r²SCAN's. For other impurities r²SCAN's is typically off by a factor of 1.6, either way. Both missed our pass mark of 1.5."], "members": [{"member": "C", "r²SCAN": -5.0, "HSE06": -1.0, "PBEsol": -5.0}, {"member": "Si", "r²SCAN": 19.0, "HSE06": 16.0, "PBEsol": 14.0}, {"member": "P", "note": "It's rough in every method, for a reason that its own record gives.", "r²SCAN": -12.0, "HSE06": -11.0, "PBEsol": -11.0}, {"member": "Cr", "r²SCAN": 3.0, "HSE06": -8.0, "PBEsol": 1.0}, {"member": "Fe", "r²SCAN": 27.0, "HSE06": 18.0, "PBEsol": 25.0}, {"member": "Ni", "note": "It's rough in r²SCAN, for a reason that its own record gives.", "r²SCAN": -4.0}, {"member": "Ge", "r²SCAN": 17.0, "HSE06": 14.0, "PBEsol": 12.0}, {"member": "Zr", "note": "In r²SCAN the guest has moved 1.0 Å off the site of the B that it replaces, so it isn't a plain substitution.", "r²SCAN": 18.0, "HSE06": 13.0, "PBEsol": 13.0}, {"member": "Mo", "r²SCAN": 23.0, "HSE06": 14.0, "PBEsol": 19.0}, {"member": "Ru", "r²SCAN": 42.0, "HSE06": 35.0, "PBEsol": 39.0}, {"member": "Sn", "r²SCAN": 19.0, "HSE06": 15.0, "PBEsol": 13.0}, {"member": "Sb", "note": "It's rough in HSE06, for a reason that its own record gives.", "r²SCAN": 6.0, "HSE06": 4.0, "PBEsol": 2.0}, {"member": "Hf", "note": "In r²SCAN the guest has moved 1.0 Å off the site of the B that it replaces, so it isn't a plain substitution.", "r²SCAN": 19.0, "HSE06": 14.0, "PBEsol": 15.0}, {"member": "W", "r²SCAN": 41.0, "HSE06": 33.0, "PBEsol": 38.0}], "agreement": {"margin": 2.0, "all methods": {"on_each_member's_sign": {"agree": 10, "disagree": 1, "too_close_to_tell": 2}, "on_each_pair's_order": {"agree": 59, "disagree": 1, "too_close_to_tell": 18}}, "HSE06 against r²SCAN": {"on_each_member's_sign": {"agree": 11, "disagree": 1, "too_close_to_tell": 1}, "on_each_pair's_order": {"agree": 60, "disagree": 1, "too_close_to_tell": 17}, "mean_difference": -4.69, "mean_absolute_difference_as_percent_of_the_mean_size": 28.3, "mean_absolute_difference_in_changes_between_members_as_percent_of_their_mean_size": 27.2}, "PBEsol against r²SCAN": {"on_each_member's_sign": {"agree": 11, "disagree": 0, "too_close_to_tell": 2}, "on_each_pair's_order": {"agree": 66, "disagree": 0, "too_close_to_tell": 12}, "mean_difference": -3.23, "mean_absolute_difference_as_percent_of_the_mean_size": 17.5, "mean_absolute_difference_in_changes_between_members_as_percent_of_their_mean_size": 12.9}}}]}